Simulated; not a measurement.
{"formula": "ZnP2", "space_group": "Pna2_1", "property": "large polarons", "method": {"name": "r²SCAN, by Fröhlich's model and Feynman's solution of it, from the band masses, the Born charges and the vibrations at Γ", "program": "dft", "known_error": "In our tests on six simple semiconductors and halides, the electrons' coupling lay within 20% of the value that follows from measurements in five (listed by Devreese, arXiv:cond-mat/0004497) and was half of it in CuCl (whose measured phonon we took from memory), and holes, edges of d or f bands and compounds of Pb, Bi or Po weren't tested."}, "notes": ["Masses are in electron masses, at the polar phonons' energy from each band edge, and α is the Fröhlich coupling. The model leaves out short-range forces, which can trap a carrier whatever its α.", "Here k is in the reciprocal vectors of the cell that is given.", "The remaining notes are on the crystal's structure and ground state.", "The gap in r²SCAN is typically 20 to 30% too narrow, by our tests."], "structure": {"cell": {"a": 9.228, "b": 5.108, "c": 5.005}, "sites": [["Zn", "4a", 0.1481, 0.0969, 0], ["P", "4a", 0.0034, 0.7414, 0.156], ["P", "4a", 0.132, 0.4306, 0.3354]], "relaxed_in": "r²SCAN", "starting_structure": "a calculated one from the Alexandria database"}, "values": {"electron_frohlich_coupling": 0.155, "electron_polaron_binding_meV": 5.0, "electron_polaron_mass_m_e": 0.51, "hole_frohlich_coupling": 0.161, "hole_polaron_binding_meV": 5.2, "hole_polaron_mass_m_e": 0.51, "mean_longitudinal_polar_phonon_meV": 32}, "ground_state": {"method": "r²SCAN", "program": "dft", "energy_above_hull_meV_per_atom": 0, "magnetic_order": "none"}, "notes_on_the_results": {"notes": ["ε∞ is 8.94 and ε₀ is 9.86, and 1/ε∞ − 1/ε₀, as a mean over directions, is 0.0105. The longitudinal polar modes that screen most lie between 26 and 43 meV.", "Electrons, at a point near k = (0.5, 0.1, 0.08): the conductivity mass is 0.50, and α uses ⟨√m⟩² = 0.51. Summed over the polar modes, α is 0.16, and with a mean phonon of 32 meV the length √(ħ/2mω) is 15.2 Å. The polaron is bound by 5.0 meV, and its mass is 0.51.", "Holes, at a point near k = (0.5, 0.5, 0.49): the conductivity mass is 0.50, and α uses ⟨√m⟩² = 0.58, over 2 bands. Summed over the polar modes, α is 0.16, and with a mean phonon of 32 meV the length √(ħ/2mω) is 14.3 Å. The polaron is bound by 5.2 meV, and its mass is 0.51. With the band's anisotropy, the coupling is taken to add to the polaron's mass as α = 0.20 would in a round band. By direction and band, the masses run from about 0.27 to 2.6 or more, so one mass stands for them only roughly. Another valley at Γ, 0.05 eV further from the gap, is left out."]}, "run_times": {"this_property": ["r²SCAN DFPT Γ-point phonons, permittivity and Born charges with their ground state (12 atoms, 64 k-points, further k-points of its own for the field's response): 78 s on 16 vCPUs (AMD EPYC).", "r²SCAN single point with band energies, 2 runs (12 atoms, 48 k-points): 13 s (bands at 204 k-points) and 17 s (bands at 203 k-points) on 16 vCPUs (AMD EPYC).", "r²SCAN single point with band energies, 4 runs (12 atoms, 48 k-points): from 11 s (bands at 1 k-point) to 14 s (bands at 11 k-points) on 4 vCPUs (AMD EPYC), summing to 51 s.", "Together these used 32 vCPU-minutes."]}}